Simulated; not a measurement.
{"property": "XPS core-level shifts at a defect", "host": "wurtzite AlN", "formula": "AlN", "space_group": "P6_3mc", "defect": "Sc on a site of Al next to an interstitial H", "symbol": "Sc_Al–H_i(+1)", "charge": 1, "series": ["Core-level shifts of Sc in wurtzite AlN", "Core-level shifts of the host's atoms around a guest on a site of Al next to an interstitial H in wurtzite AlN"], "method": "Every value is calculated by DFT, and not measured, in the plane-wave PAW program VASP 6.6.1. The cell has 160 sites, on a lattice from r²SCAN in our DFT code, with one mean-value k-point, a cutoff of 410 eV and the PAW files Al_GW, H, N and Sc_sv. The start is the lowest state of this charge in an earlier search of many sites, shapes and spins, in r²SCAN and HSE06. Its relaxation is in the meta-GGA r²SCAN, as a closed shell. That state's bonds, charges and core levels are used to choose at most three atoms, within 5.5 Å of the defect. On that structure, r²SCAN, the screened hybrid HSE06 and the GGA PBEsol give each one's binding energy as the difference of two total energies (ΔSCF), without and with a whole core hole. Its electron leaves the cell, the valence electrons relax, and the atoms and the other core electrons are held. The hole has no spin, and there is no spin–orbit coupling. Such an energy holds a constant of the PAW file, so only its shift is given, from a reference in the same supercell. Our own code aligns each cell with the perfect one by its far atoms' core levels, and takes out the potential of a charged defect's images, as Kumagai and Oba's point charges (Phys. Rev. B 89, 195205) in the crystal's calculated static permittivity. Bader charges are from critic2, with the smooth valence density summed in the whole density's basins, so they can differ from all-electron ones. The warm-ups start from neutral atoms' density, which in a charged cell draws a harmless warning from VASP's mixer (BRMIX).", "definitions": "A positive shift is to a higher binding energy. It's that between two peaks of one sample, with one Fermi level, in the limit of few defects. A defect that moves the Fermi level also moves all the peaks together, which isn't counted. A charged defect's own potential is counted, with no screening by free carriers or by a nearby defect of the other sign. The initial-state part is from the Kohn–Sham core level in the ground state, and the screening part is the rest, which is negative where the electrons screen the hole better than at the reference. The final state is the one that an SCF with a closed shell reached, and there are no satellites, widths or intensities. Few atoms lie beside a dilute defect, so a shift doesn't show that its peak could be seen. A small v is a vacancy.", "lab_check": "This method missed its lab check, whose mark was a mean miss of 25%. On 36 shifts of a host's atom with one or two known bonds changed, r²SCAN's mean miss was 0.63 eV, or 56% of the measured shifts' mean size (59% in HSE06 and 52% in PBEsol). Of the 34 that were measured at 0.3 eV or more, it gave 33 the right sign and 1 almost no shift, but it gave the smaller shift of Si–H in silicon the wrong sign. All are lines of O, C, Si, Ge or As, so no metal's line was checked, and none was measured at a lone defect in a bulk crystal. They are of the same bond at a surface, at an interface or in a film, where its strain, screening and charge differ. Our shift was too large in 13 of the 14 where our defect was charged (mostly O–H), and too small in 15 of the 22 where it was neutral. On 6 shifts between two forms of a guest, mostly in heavily doped or implanted samples, r²SCAN's mean miss was 2.55 eV (89%), with every sign right. Most of that miss is from two shifts in SiO₂ between forms of opposite charge, which it made about 2.5 times too large.", "known_error": "In our tests in r²SCAN, a cell about twice as large moved 35 shifts at 16 charged defects by a mean 0.02 eV (1.5% of their mean size) and at most 0.08, and 12 shifts at 6 neutral ones by a mean 0.04 eV (6%) and at most 0.15, at a deep defect in silicon. A cutoff of 600 eV with harder PAW files for the light elements moved 20 shifts by a mean 0.01 eV (0.7%). Like atoms' core levels in the perfect cells differ by up to 0.04 eV, and mostly by under 0.01, so a shift of under 0.1 eV means little. Searching 61 defects again, with three times the random moves, found a lower state at 7 of their 183 stable charges (4%).", "notes": ["H has no core level.", "In our tests on a few gas molecules, the frozen core of this PAW file for Al put two Al 2p shifts a mean 0.15 eV (12%) off all-electron ΔSCF's in PySCF."], "lines": [{"line": "Sc 2p", "atom": "Sc1", "which": "the defect's own Sc", "neighbours_in_r²SCAN": "4 N at 2.03 to 2.13 Å", "Bader_charge_in_r²SCAN_e": 1.87, "against": "the line of Sc_Al(0) in the same crystal", "shift_eV": {"r²SCAN": 1.13, "HSE06": 1.15, "PBEsol": 1.06}, "agreement_between_methods": "The three methods agree on the sign. They span 0.09 eV, or 8% of their mean size.", "parts_in_r²SCAN_eV": {"initial_state": 1.19, "screening": -0.06}, "alignment_and_images_included_in_r²SCAN_eV": 0.42, "reference_sites_in_r²SCAN": [{"neighbours": "4 N at 2.04 to 2.08 Å", "Bader_charge_e": 1.85}]}, {"line": "N 1s", "atom": "N3", "which": "an N that is bonded to H, and is on or near a site of its own, 1.0 Å from the nearest part of the defect", "neighbours_in_r²SCAN": "1 H at 1.03 Å, 3 Al at 1.96 to 1.99 Å and 1 Sc at 2.13 Å", "Bader_charge_in_r²SCAN_e": -2.06, "against": "the line of N in the perfect crystal", "shift_eV": {"r²SCAN": 2.14, "HSE06": 2.15, "PBEsol": 1.99}, "agreement_between_methods": "The three methods agree on the sign. They span 0.16 eV, or 8% of their mean size.", "parts_in_r²SCAN_eV": {"initial_state": 1.99, "screening": 0.15}, "alignment_and_images_included_in_r²SCAN_eV": 0.44, "reference_sites_in_r²SCAN": [{"neighbours": "4 Al at 1.89 to 1.90 Å", "Bader_charge_e": -2.4}]}, {"line": "Al 2p", "atom": "Al4", "which": "of the Al at and around the defect, the one with the largest initial-state shift, which is on or near a site of its own, 2.0 Å from the nearest part of the defect", "neighbours_in_r²SCAN": "4 N at 1.85 to 1.96 Å", "Bader_charge_in_r²SCAN_e": 2.39, "against": "the line of Al in the perfect crystal", "shift_eV": {"r²SCAN": 0.87, "HSE06": 0.89, "PBEsol": 0.83}, "agreement_between_methods": "The three methods agree on the sign. They span 0.06 eV, or 7% of their mean size.", "parts_in_r²SCAN_eV": {"initial_state": 0.89, "screening": -0.02}, "alignment_and_images_included_in_r²SCAN_eV": 0.43, "reference_sites_in_r²SCAN": [{"neighbours": "4 N at 1.89 to 1.90 Å", "Bader_charge_e": 2.4}]}], "structure_in_r²SCAN": {"shape": "One Sc lies on a 4-fold site of Al, with 4 N at 2.03 to 2.13 Å. One H lies between the sites, with 1 N at 1.03 Å. Those two atoms are 3.16 Å apart.", "largest_force_eV_per_Å": 0.03, "triplet_above_the_closed_shell_at_this_structure_and_k_point_eV": 5.2, "nearest_and_most_shifted_atoms": {"columns": "atom, x, y and z (Å from the defect's middle), Bader charge (e), and initial-state shift (eV; Al 2p, N 1s and Sc 2p) from its own site in the perfect crystal, or for one of the defect's own atoms from its reference", "rows": ["Sc1 -0.001 1.513 0.454 +1.87 +1.19", "H2 0.001 -1.513 -0.453 +0.42 –", "N3 -0.001 -0.528 -0.151 -2.06 +1.99", "Al4 1.685 -1.179 0.619 +2.39 +0.89", "N5 -1.667 2.538 -0.073 -2.23 +0.33", "N6 1.665 2.538 -0.073 -2.23 +0.33", "Al7 -1.687 -1.178 0.619 +2.39 +0.88", "N8 -0.002 1.563 2.521 -2.25 +0.45", "Al9 -0.001 -0.231 -2.119 +2.40 +0.88", "N10 1.561 -2.926 -0.035 -2.39 +0.62", "N11 -1.563 -2.925 -0.034 -2.39 +0.62", "Al12 -0.001 -3.831 0.571 +2.40 +0.51", "Al13 1.571 -2.924 -1.952 +2.40 +0.48", "Al14 -1.573 -2.924 -1.951 +2.40 +0.48", "N15 1.572 -1.124 -2.546 -2.39 +0.51", "N16 -1.574 -1.123 -2.546 -2.39 +0.51", "N17 -0.001 1.597 -2.468 -2.40 +0.88", "N18 3.118 -0.203 -0.031 -2.40 +0.64", "N19 -3.120 -0.202 -0.032 -2.40 +0.64"]}, "references": {"Sc_Al(0)": "One Sc lies on a 4-fold site of Al, with 4 N at 2.04 to 2.08 Å."}, "primitive_cell_Å": ["3.1071 0.0000 0.0000", "-1.5536 2.6908 0.0000", "0.0000 0.0000 4.9789"], "supercell_matrix": [[-4, 0, 0], [1, -2, 2], [2, 5, 0]], "nearest_image_Å": 12.4}, "run_times": ["r²SCAN relaxation in VASP, with core levels and a triplet's single point, 2 runs (160 to 161 atoms): 415 to 747 s each on 16 vCPUs (AMD EPYC).", "r²SCAN relaxation of the perfect cell in VASP, with core levels (160 atoms): 205 s on 16 vCPUs (AMD EPYC).", "r²SCAN single point in VASP, and its Bader charges in critic2, 3 runs (160 to 161 atoms): 245 to 268 s each on 16 vCPUs (AMD EPYC, Intel Xeon).", "r²SCAN single points without a core hole and with each, in VASP, from a semilocal warm-up, 4 runs (160 to 161 atoms): 252 to 1,092 s each on 16 vCPUs (AMD EPYC, Intel Xeon).", "HSE06 single point without a core hole, in VASP, from a semilocal warm-up, 3 runs (160 to 161 atoms): 456 to 629 s each on 16 vCPUs (AMD EPYC, Intel Xeon).", "HSE06 single point with a core hole, in VASP, from a semilocal warm-up, 6 runs (160 to 161 atoms): 383 to 920 s each on 16 vCPUs (AMD EPYC, Intel Xeon).", "PBEsol single points without a core hole and with each, in VASP, from a semilocal warm-up, 4 runs (160 to 161 atoms): 89 to 398 s each on 16 vCPUs (AMD EPYC, Intel Xeon).", "PBEsol single point without a core hole, in VASP, from a semilocal warm-up (160 atoms): 59 s on 16 vCPUs (Intel Xeon)."]}